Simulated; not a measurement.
{"formula": "C12H16OSe2", "space_group": "P-1", "property": "spin–orbit splittings at the band edges", "method": {"name": "r²SCAN with spin–orbit coupling", "program": "dft", "known_error": "In our tests on 11 semiconductors with no atom heavier than tellurium, r²SCAN's split-off energies were typically 5% under the measured ones (in Carrier and Wei, arXiv:cond-mat/0403409), while its gaps are usually too narrow, and its spin splittings have had only one test against measurement (Sakano et al., arXiv:1205.3005)."}, "notes": ["The bands, and so the gap, were made self-consistent with spin–orbit coupling, with no atom moved.", "The crystal has an inversion, which with time reversal keeps every level twofold, so no band's spins are split.", "Coordinates of k are in the reciprocal axes of the conventional cell.", "The remaining notes are on the crystal's structure and ground state.", "In a crystal of molecules, the gap in r²SCAN+rVV10 was typically 35 to 45% narrower than by G₀W₀ in our tests."], "values": {"r²SCAN_gap_without_the_coupling_eV": 3.05, "r²SCAN_gap_with_the_coupling_eV": 3.05, "valence_top_at": "zone-boundary point k = (0, 0.5, 0)", "conduction_bottom_at": "near k = (0.23, 0.46, −0.56)", "valence_spin_splitting_meV": 0, "valence_spin_splitting_coefficient_α_eV_Å": 0, "conduction_spin_splitting_meV": 0, "conduction_spin_splitting_coefficient_α_eV_Å": 0}, "structure": {"cell": {"a": 7.84, "b": 7.897, "c": 9.859, "alpha": 107.34, "beta": 92.03, "gamma": 90.66}, "sites": [["C", "2i", 0.0134, 0.4446, 0.3139], ["C", "2i", 0.0144, 0.1443, 0.8935], ["C", "2i", 0.0888, 0.8982, 0.6121], ["C", "2i", 0.1564, 0.1823, 0.8101], ["C", "2i", 0.1867, 0.3684, 0.3251], ["C", "2i", 0.1899, 0.0664, 0.6749], ["C", "2i", 0.2577, 0.3358, 0.8651], ["C", "2i", 0.3212, 0.11, 0.5985], ["C", "2i", 0.3561, 0.9477, 0.1112], ["C", "2i", 0.366, 0.1362, 0.2077], ["C", "2i", 0.3882, 0.3777, 0.7878], ["C", "2i", 0.4193, 0.2649, 0.6532], ["H", "2i", 0.0001, 0.5646, 0.4024], ["H", "2i", -0.0014, 0.479, 0.2149], ["H", "2i", 0.0002, 0.0033, 0.8811], ["H", "2i", 0.0443, 0.0876, 0.3594], ["H", "2i", 0.0301, 0.2186, 1.0055], ["H", "2i", 0.0982, 0.852, 0.4969], ["H", "2i", 0.2079, 0.3396, 0.4268], ["H", "2i", 0.2324, 0.4254, 0.9694], ["H", "2i", 0.2839, 0.4687, 0.3216], ["H", "2i", 0.3085, 0.9402, 0.004], ["H", "2i", 0.3439, 0.0208, 0.4935], ["H", "2i", 0.4096, 0.1397, 0.3156], ["H", "2i", 0.4596, 0.2134, 0.1683], ["H", "2i", 0.4648, 0.4979, 0.833], ["H", "2i", 0.482, 0.889, 0.1048], ["H", "2i", 0.481, 0.7029, 0.4094], ["O", "2i", 0.203, 0.2124, 0.2102], ["Se", "2i", 0.1853, 0.7154, 0.6926], ["Se", "2i", 0.2076, 0.7897, 0.1785]], "relaxed_in": "r²SCAN+rVV10", "starting_structure": "a measured one from the Crystallography Open Database"}, "ground_state": {"method": "r²SCAN+rVV10", "program": "dft", "energy_above_hull_meV_per_atom": 160, "magnetic_order": "none"}, "notes_on_the_results": {"notes": ["Without the coupling, neither edge is a threefold level that lies clear of the other bands, so no split-off energy is given."]}, "run_times": {"this_property": ["r²SCAN single point, 2 runs (62 atoms): 5 s (18 k-points) and 18 s (72 k-points) on 16 vCPUs (AMD EPYC).", "r²SCAN single point with band energies, 3 runs (62 atoms, 18 k-points): from 17 s (bands at 15 k-points) to 25 s (bands at 79 k-points) on 16 vCPUs (Intel Xeon), summing to 62 s.", "r²SCAN+SOC single point with band energies (62 atoms, 18 k-points, with a search for the band edges over many further k-points): 17 s on 16 vCPUs (AMD EPYC).", "Together these used 27 vCPU-minutes."]}}